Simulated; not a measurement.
{"series": "A molecule breaks one of a surface atom's bonds (the etchant: H₂O; the surface: amorphous Si₂N₂O with 1.7 NH₂, 3.4 OH and 3.4 NH per nm²; the site: 1; the bond: to *NH (a back bond); the atom's end groups: (OH)₂; the atom's bonds to the solid: 2; the earlier steps: 1 × H₂O)", "what_changes": "the proton's relay", "about": "These values are gathered from the members' own records, and the series may have further members that aren't given here. A pair of members is compared in the methods that have both. The methods disagree on it if two put it in opposite orders, each by more than any stated margin, and it's otherwise too close to tell if one is within that margin. Signs are counted likewise. A percentage is null where the mean size is within the margin. Agreement between methods doesn't show that they're right.", "quantities": [{"quantity": "the barrier from the lowest earlier minimum on the surface to the saddle, in eV", "methods_and_checks": ["Plane-wave PAW DFT on slabs in VASP 6.6.1, with no zero-point terms. A learned potential proposed the structures, r²SCAN+rVV10 converged them, and any other method is a single point on those. Where 17 saddles from the same search were set against experiments, mostly for small molecules on silicon and metals, r²SCAN+rVV10's energy from the gas was off by 0.38 eV on average (70% of their mean size), and too low in 16. Against seven measured activation energies of eliminations from silanes, halodisilanes and germanes in the gas, r²SCAN+rVV10 with zero-point terms was off by 0.18 eV on average (8%), and missed our mark on the changes between like reactions (0.28 eV off, or about 100% of their mean size). On those molecules ωB97M-V (7%) and CCSD(T) (5%) met our marks. The highest step of one atom's removal didn't predict the measured activation energies of eight whole etches of Si and SiO₂, and missed our mark. Three of those, all by halogens or their atoms, had a stage for which no path to a stable product was found, and the other five were off by 0.8 eV on average (about 80%). These checks, and any counts of repeated searches, are from calculations in our DFT code, another code. The quickest 26 of 28 steps that were searched afresh in both codes had the same sort of outcome, though in one a search found only a part of the path. Their r²SCAN+rVV10 barriers and other energies differed by a mean 0.018 eV (under 2%), and by at most 0.05 eV but for two reaction energies (0.13 and 0.28 eV), whose searches probably found different products. The other 2 weren't compared. RPBE has no dispersion term, so can put a state that dispersion binds, as it does a large adsorbed molecule, far too high. The methods' agreement is therefore also counted without it."], "members": [{"member": "H₂O", "note": "Its own record lists a doubt. It counts from an adsorbed form off the path, in which one gas lies 6.2 Å from the nearest of the surface's reacting atoms, and 0.54 eV of it in r²SCAN+rVV10 is only the rise from there to the path's start.", "r²SCAN+rVV10": 2.11, "HSE06-D3(BJ)": 2.27, "rev-vdW-DF2": 2.04, "RPBE": 2.22}, {"member": "a group of the surface", "note": "Its own record lists a doubt.", "r²SCAN+rVV10": 2.29, "HSE06-D3(BJ)": 2.42, "rev-vdW-DF2": 2.18, "RPBE": 2.49}, {"member": "none", "note": "Its own record lists a doubt.", "r²SCAN+rVV10": 2.1, "HSE06-D3(BJ)": 2.18, "rev-vdW-DF2": 2.02, "RPBE": 2.19}], "agreement": {"margin": 0.03, "all methods but RPBE": {"on_each_member's_sign": {"agree": 3, "disagree": 0}, "on_each_pair's_order": {"agree": 2, "disagree": 0, "too_close_to_tell": 1}}, "all methods": {"on_each_member's_sign": {"agree": 3, "disagree": 0}, "on_each_pair's_order": {"agree": 2, "disagree": 0, "too_close_to_tell": 1}}, "HSE06-D3(BJ) against r²SCAN+rVV10": {"on_each_member's_sign": {"agree": 3, "disagree": 0}, "on_each_pair's_order": {"agree": 2, "disagree": 0, "too_close_to_tell": 1}, "mean_difference": 0.123, "mean_absolute_difference_as_percent_of_the_mean_size": 5.7, "mean_absolute_difference_in_changes_between_members_as_percent_of_their_mean_size": 42.1}, "rev-vdW-DF2 against r²SCAN+rVV10": {"on_each_member's_sign": {"agree": 3, "disagree": 0}, "on_each_pair's_order": {"agree": 2, "disagree": 0, "too_close_to_tell": 1}, "mean_difference": -0.0867, "mean_absolute_difference_as_percent_of_the_mean_size": 4.0, "mean_absolute_difference_in_changes_between_members_as_percent_of_their_mean_size": 21.1}, "RPBE against r²SCAN+rVV10": {"on_each_member's_sign": {"agree": 3, "disagree": 0}, "on_each_pair's_order": {"agree": 2, "disagree": 0, "too_close_to_tell": 1}, "mean_difference": 0.133, "mean_absolute_difference_as_percent_of_the_mean_size": 6.2, "mean_absolute_difference_in_changes_between_members_as_percent_of_their_mean_size": 57.9}}}, {"quantity": "the largest rise on the whole way from the reactants to the products, any desorption included, in eV", "methods_and_checks": ["Plane-wave PAW DFT on slabs in VASP 6.6.1, with no zero-point terms. A learned potential proposed the structures, r²SCAN+rVV10 converged them, and any other method is a single point on those. Where 17 saddles from the same search were set against experiments, mostly for small molecules on silicon and metals, r²SCAN+rVV10's energy from the gas was off by 0.38 eV on average (70% of their mean size), and too low in 16. Against seven measured activation energies of eliminations from silanes, halodisilanes and germanes in the gas, r²SCAN+rVV10 with zero-point terms was off by 0.18 eV on average (8%), and missed our mark on the changes between like reactions (0.28 eV off, or about 100% of their mean size). On those molecules ωB97M-V (7%) and CCSD(T) (5%) met our marks. The highest step of one atom's removal didn't predict the measured activation energies of eight whole etches of Si and SiO₂, and missed our mark. Three of those, all by halogens or their atoms, had a stage for which no path to a stable product was found, and the other five were off by 0.8 eV on average (about 80%). These checks, and any counts of repeated searches, are from calculations in our DFT code, another code. The quickest 26 of 28 steps that were searched afresh in both codes had the same sort of outcome, though in one a search found only a part of the path. Their r²SCAN+rVV10 barriers and other energies differed by a mean 0.018 eV (under 2%), and by at most 0.05 eV but for two reaction energies (0.13 and 0.28 eV), whose searches probably found different products. The other 2 weren't compared. RPBE has no dispersion term, so can put a state that dispersion binds, as it does a large adsorbed molecule, far too high. The methods' agreement is therefore also counted without it."], "members": [{"member": "H₂O", "note": "Its own record lists a doubt. It counts from an adsorbed form off the path, in which one gas lies 6.2 Å from the nearest of the surface's reacting atoms, and 0.54 eV of it in r²SCAN+rVV10 is only the rise from there to the path's start. It includes the relay's own desorption.", "r²SCAN+rVV10": 2.27, "HSE06-D3(BJ)": 2.34, "rev-vdW-DF2": 2.24, "RPBE": 2.22}, {"member": "a group of the surface", "note": "Its own record lists a doubt.", "r²SCAN+rVV10": 2.29, "HSE06-D3(BJ)": 2.42, "rev-vdW-DF2": 2.18, "RPBE": 2.49}, {"member": "none", "note": "Its own record lists a doubt.", "r²SCAN+rVV10": 2.1, "HSE06-D3(BJ)": 2.18, "rev-vdW-DF2": 2.02, "RPBE": 2.19}], "agreement": {"margin": 0.03, "all methods but RPBE": {"on_each_member's_sign": {"agree": 3, "disagree": 0}, "on_each_pair's_order": {"agree": 2, "disagree": 1}}, "all methods": {"on_each_member's_sign": {"agree": 3, "disagree": 0}, "on_each_pair's_order": {"agree": 1, "disagree": 1, "too_close_to_tell": 1}}, "HSE06-D3(BJ) against r²SCAN+rVV10": {"on_each_member's_sign": {"agree": 3, "disagree": 0}, "on_each_pair's_order": {"agree": 2, "disagree": 0, "too_close_to_tell": 1}, "mean_difference": 0.0933, "mean_absolute_difference_as_percent_of_the_mean_size": 4.2, "mean_absolute_difference_in_changes_between_members_as_percent_of_their_mean_size": 31.6}, "rev-vdW-DF2 against r²SCAN+rVV10": {"on_each_member's_sign": {"agree": 3, "disagree": 0}, "on_each_pair's_order": {"agree": 2, "disagree": 0, "too_close_to_tell": 1}, "mean_difference": -0.0733, "mean_absolute_difference_as_percent_of_the_mean_size": 3.3, "mean_absolute_difference_in_changes_between_members_as_percent_of_their_mean_size": 42.1}, "RPBE against r²SCAN+rVV10": {"on_each_member's_sign": {"agree": 3, "disagree": 0}, "on_each_pair's_order": {"agree": 1, "disagree": 0, "too_close_to_tell": 2}, "mean_difference": 0.08, "mean_absolute_difference_as_percent_of_the_mean_size": 5.1, "mean_absolute_difference_in_changes_between_members_as_percent_of_their_mean_size": 131.6}}}, {"quantity": "the saddle's energy from the gas, in eV", "methods_and_checks": ["Plane-wave PAW DFT on slabs in VASP 6.6.1, with no zero-point terms. A learned potential proposed the structures, r²SCAN+rVV10 converged them, and any other method is a single point on those. Where 17 saddles from the same search were set against experiments, mostly for small molecules on silicon and metals, r²SCAN+rVV10's energy from the gas was off by 0.38 eV on average (70% of their mean size), and too low in 16. Against seven measured activation energies of eliminations from silanes, halodisilanes and germanes in the gas, r²SCAN+rVV10 with zero-point terms was off by 0.18 eV on average (8%), and missed our mark on the changes between like reactions (0.28 eV off, or about 100% of their mean size). On those molecules ωB97M-V (7%) and CCSD(T) (5%) met our marks. The highest step of one atom's removal didn't predict the measured activation energies of eight whole etches of Si and SiO₂, and missed our mark. Three of those, all by halogens or their atoms, had a stage for which no path to a stable product was found, and the other five were off by 0.8 eV on average (about 80%). These checks, and any counts of repeated searches, are from calculations in our DFT code, another code. The quickest 26 of 28 steps that were searched afresh in both codes had the same sort of outcome, though in one a search found only a part of the path. Their r²SCAN+rVV10 barriers and other energies differed by a mean 0.018 eV (under 2%), and by at most 0.05 eV but for two reaction energies (0.13 and 0.28 eV), whose searches probably found different products. The other 2 weren't compared. RPBE has no dispersion term, so can put a state that dispersion binds, as it does a large adsorbed molecule, far too high. The methods' agreement is therefore also counted without it."], "members": [{"member": "H₂O", "note": "Its own record lists a doubt.", "r²SCAN+rVV10": 0.52, "HSE06-D3(BJ)": 0.75, "rev-vdW-DF2": 0.54, "RPBE": 1.51}, {"member": "a group of the surface", "note": "Its own record lists a doubt.", "r²SCAN+rVV10": 1.54, "HSE06-D3(BJ)": 1.69, "rev-vdW-DF2": 1.45, "RPBE": 2.05}, {"member": "none", "note": "Its own record lists a doubt.", "r²SCAN+rVV10": 1.34, "HSE06-D3(BJ)": 1.46, "rev-vdW-DF2": 1.29, "RPBE": 1.76}], "agreement": {"margin": 0.03, "all methods but RPBE": {"on_each_member's_sign": {"agree": 3, "disagree": 0}, "on_each_pair's_order": {"agree": 3, "disagree": 0}}, "all methods": {"on_each_member's_sign": {"agree": 3, "disagree": 0}, "on_each_pair's_order": {"agree": 3, "disagree": 0}}, "HSE06-D3(BJ) against r²SCAN+rVV10": {"on_each_member's_sign": {"agree": 3, "disagree": 0}, "on_each_pair's_order": {"agree": 3, "disagree": 0}, "mean_difference": 0.167, "mean_absolute_difference_as_percent_of_the_mean_size": 14.7, "mean_absolute_difference_in_changes_between_members_as_percent_of_their_mean_size": 10.8}, "rev-vdW-DF2 against r²SCAN+rVV10": {"on_each_member's_sign": {"agree": 3, "disagree": 0}, "on_each_pair's_order": {"agree": 3, "disagree": 0}, "mean_difference": -0.04, "mean_absolute_difference_as_percent_of_the_mean_size": 4.7, "mean_absolute_difference_in_changes_between_members_as_percent_of_their_mean_size": 10.8}, "RPBE against r²SCAN+rVV10": {"on_each_member's_sign": {"agree": 3, "disagree": 0}, "on_each_pair's_order": {"agree": 3, "disagree": 0}, "mean_difference": 0.64, "mean_absolute_difference_as_percent_of_the_mean_size": 56.5, "mean_absolute_difference_in_changes_between_members_as_percent_of_their_mean_size": 55.9}}}, {"quantity": "the adsorption energy, in eV", "methods_and_checks": ["Plane-wave PAW DFT on slabs in VASP 6.6.1, with no zero-point terms. A learned potential proposed the structures, r²SCAN+rVV10 converged them, and any other method is a single point on those. Where 17 saddles from the same search were set against experiments, mostly for small molecules on silicon and metals, r²SCAN+rVV10's energy from the gas was off by 0.38 eV on average (70% of their mean size), and too low in 16. Against seven measured activation energies of eliminations from silanes, halodisilanes and germanes in the gas, r²SCAN+rVV10 with zero-point terms was off by 0.18 eV on average (8%), and missed our mark on the changes between like reactions (0.28 eV off, or about 100% of their mean size). On those molecules ωB97M-V (7%) and CCSD(T) (5%) met our marks. The highest step of one atom's removal didn't predict the measured activation energies of eight whole etches of Si and SiO₂, and missed our mark. Three of those, all by halogens or their atoms, had a stage for which no path to a stable product was found, and the other five were off by 0.8 eV on average (about 80%). These checks, and any counts of repeated searches, are from calculations in our DFT code, another code. The quickest 26 of 28 steps that were searched afresh in both codes had the same sort of outcome, though in one a search found only a part of the path. Their r²SCAN+rVV10 barriers and other energies differed by a mean 0.018 eV (under 2%), and by at most 0.05 eV but for two reaction energies (0.13 and 0.28 eV), whose searches probably found different products. The other 2 weren't compared. RPBE has no dispersion term, so can put a state that dispersion binds, as it does a large adsorbed molecule, far too high. The methods' agreement is therefore also counted without it."], "members": [{"member": "H₂O", "note": "Its own record lists a doubt.", "r²SCAN+rVV10": -1.59, "HSE06-D3(BJ)": -1.52, "rev-vdW-DF2": -1.5, "RPBE": -0.71}, {"member": "a group of the surface", "note": "Its own record lists a doubt.", "r²SCAN+rVV10": -0.75, "HSE06-D3(BJ)": -0.73, "rev-vdW-DF2": -0.73, "RPBE": -0.43}, {"member": "none", "note": "Its own record lists a doubt.", "r²SCAN+rVV10": -0.75, "HSE06-D3(BJ)": -0.73, "rev-vdW-DF2": -0.73, "RPBE": -0.43}], "agreement": {"margin": 0.03, "all methods but RPBE": {"on_each_member's_sign": {"agree": 3, "disagree": 0}, "on_each_pair's_order": {"agree": 2, "disagree": 0, "too_close_to_tell": 1}}, "all methods": {"on_each_member's_sign": {"agree": 3, "disagree": 0}, "on_each_pair's_order": {"agree": 2, "disagree": 0, "too_close_to_tell": 1}}, "HSE06-D3(BJ) against r²SCAN+rVV10": {"on_each_member's_sign": {"agree": 3, "disagree": 0}, "on_each_pair's_order": {"agree": 2, "disagree": 0, "too_close_to_tell": 1}, "mean_difference": 0.0367, "mean_absolute_difference_as_percent_of_the_mean_size": 3.6, "mean_absolute_difference_in_changes_between_members_as_percent_of_their_mean_size": 6.0}, "rev-vdW-DF2 against r²SCAN+rVV10": {"on_each_member's_sign": {"agree": 3, "disagree": 0}, "on_each_pair's_order": {"agree": 2, "disagree": 0, "too_close_to_tell": 1}, "mean_difference": 0.0433, "mean_absolute_difference_as_percent_of_the_mean_size": 4.2, "mean_absolute_difference_in_changes_between_members_as_percent_of_their_mean_size": 8.3}, "RPBE against r²SCAN+rVV10": {"on_each_member's_sign": {"agree": 3, "disagree": 0}, "on_each_pair's_order": {"agree": 2, "disagree": 0, "too_close_to_tell": 1}, "mean_difference": 0.507, "mean_absolute_difference_as_percent_of_the_mean_size": 49.2, "mean_absolute_difference_in_changes_between_members_as_percent_of_their_mean_size": 66.7}}}, {"quantity": "the reaction energy, in eV", "methods_and_checks": ["Plane-wave PAW DFT on slabs in VASP 6.6.1, with no zero-point terms. A learned potential proposed the structures, r²SCAN+rVV10 converged them, and any other method is a single point on those. Where 17 saddles from the same search were set against experiments, mostly for small molecules on silicon and metals, r²SCAN+rVV10's energy from the gas was off by 0.38 eV on average (70% of their mean size), and too low in 16. Against seven measured activation energies of eliminations from silanes, halodisilanes and germanes in the gas, r²SCAN+rVV10 with zero-point terms was off by 0.18 eV on average (8%), and missed our mark on the changes between like reactions (0.28 eV off, or about 100% of their mean size). On those molecules ωB97M-V (7%) and CCSD(T) (5%) met our marks. The highest step of one atom's removal didn't predict the measured activation energies of eight whole etches of Si and SiO₂, and missed our mark. Three of those, all by halogens or their atoms, had a stage for which no path to a stable product was found, and the other five were off by 0.8 eV on average (about 80%). These checks, and any counts of repeated searches, are from calculations in our DFT code, another code. The quickest 26 of 28 steps that were searched afresh in both codes had the same sort of outcome, though in one a search found only a part of the path. Their r²SCAN+rVV10 barriers and other energies differed by a mean 0.018 eV (under 2%), and by at most 0.05 eV but for two reaction energies (0.13 and 0.28 eV), whose searches probably found different products. The other 2 weren't compared. RPBE has no dispersion term, so can put a state that dispersion binds, as it does a large adsorbed molecule, far too high. The methods' agreement is therefore also counted without it. A relay comes back unchanged, so it can't change this energy. Any differences here only show which forms of the surface and the product each case's search found."], "members": [{"member": "H₂O", "note": "Its own record lists a doubt.", "r²SCAN+rVV10": 0.68, "HSE06-D3(BJ)": 0.82, "rev-vdW-DF2": 0.74, "RPBE": 1.24}, {"member": "a group of the surface", "note": "Its own record lists a doubt. It's to the lowest product found. The path's own is +0.86 eV in r²SCAN+rVV10.", "r²SCAN+rVV10": 0.68, "HSE06-D3(BJ)": 0.82, "rev-vdW-DF2": 0.74, "RPBE": 1.24}, {"member": "none", "note": "Its own record lists a doubt. It's to the lowest product found. The path's own is +0.81 eV in r²SCAN+rVV10.", "r²SCAN+rVV10": 0.68, "HSE06-D3(BJ)": 0.82, "rev-vdW-DF2": 0.74, "RPBE": 1.24}], "agreement": {"margin": 0.03, "all methods but RPBE": {"on_each_member's_sign": {"agree": 3, "disagree": 0}, "on_each_pair's_order": {"agree": 0, "disagree": 0, "too_close_to_tell": 3}}, "all methods": {"on_each_member's_sign": {"agree": 3, "disagree": 0}, "on_each_pair's_order": {"agree": 0, "disagree": 0, "too_close_to_tell": 3}}, "HSE06-D3(BJ) against r²SCAN+rVV10": {"on_each_member's_sign": {"agree": 3, "disagree": 0}, "on_each_pair's_order": {"agree": 0, "disagree": 0, "too_close_to_tell": 3}, "mean_difference": 0.14, "mean_absolute_difference_as_percent_of_the_mean_size": 20.6, "mean_absolute_difference_in_changes_between_members_as_percent_of_their_mean_size": null}, "rev-vdW-DF2 against r²SCAN+rVV10": {"on_each_member's_sign": {"agree": 3, "disagree": 0}, "on_each_pair's_order": {"agree": 0, "disagree": 0, "too_close_to_tell": 3}, "mean_difference": 0.06, "mean_absolute_difference_as_percent_of_the_mean_size": 8.8, "mean_absolute_difference_in_changes_between_members_as_percent_of_their_mean_size": null}, "RPBE against r²SCAN+rVV10": {"on_each_member's_sign": {"agree": 3, "disagree": 0}, "on_each_pair's_order": {"agree": 0, "disagree": 0, "too_close_to_tell": 3}, "mean_difference": 0.56, "mean_absolute_difference_as_percent_of_the_mean_size": 82.4, "mean_absolute_difference_in_changes_between_members_as_percent_of_their_mean_size": null}}}]}